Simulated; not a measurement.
{"formula": "Ag2Al2Te3Se", "space_group": "C2", "property": "point defect", "of": {"defect": "Mn on Al's site"}, "method": {"name": "DD-RSH-CAM supercell at one k-point, with the atoms held where r²SCAN+rVV10 left them after a search in PBEsol, and corrected for its size", "program": "VASP 6.6.1, with our DFT code for the band gap and the permittivities, and pydefect 0.10.1 for the correction", "known_error": "Only four levels of V to Ni in semiconductors were checked, which were 0.5 eV from measured ones on average and up to 1.2."}, "notes": ["Charges from +4 to −2 were calculated, in a supercell of 48 atoms whose images lie 11.6 Å apart. There, at one mean-value k-point, away from Γ, VASP relaxed 39 defect structures with PBEsol, and then, with r²SCAN+rVV10, the best at each charge that the defect held. A relaxation stops, often at its first step in the second functional, once it is predicted to gain under 4 meV more in the first or 8 meV in the second, and that gain is counted. One that runs out of steps may have up to 50 meV left. The size correction (after Kumagai and Oba) uses a static permittivity of 9.1 to 9.4 by axis.", "The remaining notes are on the crystal's structure and ground state.", "r²SCAN+rVV10 puts Cu's and Ag's filled d levels too high, so such a compound's gap is typically 0.6 to 1.1 eV too narrow, and can close.", "With spin–orbit coupling a gap in r²SCAN+rVV10 is usually too narrow, so it needn't be nearer the real one than the gap without."], "caution": "Some of these results are doubtful; see the notes after them.", "values": {"stable_charges": null, "transition_levels": null}, "structure": {"cell": {"a": 13.175, "b": 6.289, "c": 6.218, "beta": 117.11}, "sites": [["Ag", "4c", 0.1188, 0, 0.8582], ["Al", "4c", 0.1205, 0.4774, 0.3822], ["Te", "2a", 0, 0.7102, 0], ["Te", "4c", 0.25, 0.7346, 0.7307], ["Se", "2b", 0, 0.27, 0.5]], "relaxed_in": "r²SCAN+rVV10", "starting_structure": "a calculated one from the Open Quantum Materials Database"}, "ground_state": {"method": "r²SCAN+rVV10", "program": "our DFT code", "energy_above_hull_meV_per_atom": 15, "magnetic_order": "none"}, "notes_on_the_results": {"notes": ["VASP then ran DD-RSH-CAM on five of the defect's structures and on the perfect cell, with the atoms held. Those are the states that were stable in r²SCAN or might become so, with any other spin that lay lowest in PBEsol but that neither of the two could hold, and the hybrid hasn't tested any other charge. The valence-band top is the perfect cell's highest level, moved by r²SCAN's step from its k-point to the true top, and the gap of 2.5 eV is DD-RSH-CAM's by our DFT code. These values leave out spin–orbit coupling, which narrows the ground state's gap by 0.13 eV. DD-RSH-CAM's share of exact exchange falls from 100% at short range to 14% at long range, which is the inverse of the crystal's electronic permittivity, and is half way between at 0.4 Å.", "Its levels in DD-RSH-CAM aren't settled, since at a charge of 0 a carrier has a wide orbital, which in so small a cell gains up to 0.2 eV too much by exchange with itself.", "Counting from the valence-band top, the study from r²SCAN+rVV10's energies, in HSE06's gap of 2.1 eV, has (0/−1) at 0.24 eV. That puts (0/−1) 1.82 eV below HSE06's conduction-band bottom.", "These further numbers aren't settled. By DD-RSH-CAM's own states, at +4, +2, +1, 0 and −1, (0/−1) lies 0.33 eV above the valence-band top. The energy of so spread a hole depends on the cell. At its one k-point, the perfect crystal's highest filled level lies 0.19 eV below the valence-band top, and the hole gains up to 0.22 eV by exchange with itself."]}, "run_times": {"this_property": ["Our DFT code, r²SCAN DFPT permittivity and Born charges with their ground state (8 atoms, 72 k-points, 6×6×6 k-mesh for the density and further k-points of its own for the field's response): 59 s on 16 vCPUs (AMD EPYC).", "Our DFT code, RPA@r²SCAN dielectric matrix at one q-point with its ground state (8 atoms, 4 k-points, 957 empty bands, 150 eV screening cutoff): 23 s on 16 vCPUs (AMD EPYC).", "Our DFT code, DD-RSH-CAM single point (8 atoms, 50 k-points): 1.7 min on 16 vCPUs (AMD EPYC).", "Our DFT code, DD-RSH-CAM's screened stand-in single point with band energies (8 atoms, 50 k-points, bands at 3 k-points): 2.2 min on 16 vCPUs (AMD EPYC).", "Our DFT code, r²SCAN single point, 2 runs (8 atoms): 12 s (48 k-points) and 15 s (180 k-points) on 4 vCPUs (AMD EPYC).", "Our DFT code, r²SCAN single point with band energies, 3 runs (8 atoms): from 7 s (48 k-points, bands at 5 k-points) to 23 s (75 k-points, bands at 4 k-points) on 4 vCPUs, summing to 46 s.", "Our DFT code, HSE06 single point with band energies (8 atoms, 50 k-points, bands at 3 k-points): 1.7 min on 16 vCPUs (AMD EPYC).", "Our DFT code, r²SCAN DFPT Γ-point phonons, permittivity and Born charges with their ground state (8 atoms, 72 k-points, 6×6×6 k-mesh for the density and further k-points of its own for the field's response): 6 s on one H100 GPU.", "pydefect, finite-size charge corrections, 43 runs: 2 to 3 s each on 4 vCPUs, summing to 1.7 min.", "Its runs, timed or not, include those on the perfect crystal, and the semilocal search for the defect's structures."]}}